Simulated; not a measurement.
{"formula": "C17H15BrO2S", "space_group": "P-1", "property": "orbital make-up of the electronic states", "method": {"name": "r²SCAN+rVV10, with Löwdin's projections of the states", "program": "our DFT code", "known_error": "In our tests on 61 crystals, our DFT code and VASP agreed within 0.05 eV on a centre and 1 point on a share nine times in ten, but another choice of orbitals often changes a share by 10 to 60% of itself, and typically moves a centre by 0.1 eV, or by 0.3 for an early metal's d and 0.7 for a metal's p."}, "notes": ["Our DFT code projects the states on free atoms' orbitals, made orthogonal by Löwdin's method, and our own script averages over energy, so counts and shares are approximate.", "A shell's centre is the mean energy of the middle 80% of its filled states, over all its element's atoms, and its marks are the means around their 10% and 90% points. Its count includes its share of the bonds, so a formally empty shell has one too.", "What a shell has below the lowest energy that is counted, as in the 2s bands of N, O and F, is left out, so its count can be short.", "Energies are from the valence-band top, and states are counted down to −12 eV. A shell may have gaps between its marks, so its centre is a mean and needn't be a level. Weight in a distant band can pull a mark far out, and the centre too.", "The shares of the highest filled and the lowest empty state are means over any states that are degenerate with them. Those within 0.3 eV can differ, since a flatter band nearby can outweigh that state.", "The rest of the states lies in shells that aren't named, such as most elements' outer s, or in no orbital, as between the atoms.", "These states are calculated without spin–orbit coupling, which would split Br 4p.", "The remaining notes are on the crystal's structure and ground state.", "In a crystal of molecules, the gap in r²SCAN+rVV10 was typically 35 to 45% narrower than by G₀W₀ in our tests."], "structure": {"cell": {"a": 7.523, "b": 9.625, "c": 10.95, "alpha": 75.27, "beta": 80.81, "gamma": 67.88}, "sites": [["C", "2i", 0.0096, 0.3289, 0.1778], ["C", "2i", 0.0255, 0.4336, 0.3655], ["C", "2i", 0.0559, 0.3065, 0.3012], ["C", "2i", 0.0467, 0.2036, 0.1229], ["C", "2i", 0.1379, 0.1547, 0.3621], ["C", "2i", 0.1301, 0.0523, 0.1842], ["C", "2i", 0.1765, 0.0283, 0.3086], ["C", "2i", 0.2605, 0.8973, 0.4064], ["C", "2i", 0.2689, 0.9515, 0.5096], ["C", "2i", 0.3027, 0.9683, 0.7255], ["C", "2i", 0.342, 0.8805, 0.6332], ["C", "2i", 0.3749, 0.9014, 0.8433], ["C", "2i", 0.434, 0.3129, 0.6822], ["C", "2i", 0.4414, 0.3252, -0.0036], ["C", "2i", 0.4763, 0.3417, 0.2167], ["C", "2i", 0.4546, 0.7245, 0.6643], ["C", "2i", 0.4856, 0.7454, 0.8748], ["H", "2i", 0.0177, 0.4551, 0.6994], ["H", "2i", 0.053, 0.5552, 0.8763], ["H", "2i", 0.0829, 0.5659, 0.555], ["H", "2i", 0.1582, 0.4181, 0.4042], ["H", "2i", 0.1533, 0.9579, 0.14], ["H", "2i", 0.2112, 0.0881, 0.7049], ["H", "2i", 0.3416, 0.971, 0.9136], ["H", "2i", 0.3565, 0.4471, -0.0128], ["H", "2i", 0.3484, 0.3048, 0.6145], ["H", "2i", 0.3513, 0.2683, 0.9762], ["H", "2i", 0.3871, 0.4624, 0.1961], ["H", "2i", 0.3719, 0.4251, 0.7075], ["H", "2i", 0.4386, 0.6872, 0.0761], ["H", "2i", 0.4465, 0.2207, 0.7659], ["H", "2i", 0.5096, 0.3462, 0.4053], ["O", "2i", 0.1943, 0.1088, 0.4827], ["O", "2i", 0.2121, 0.7039, 0.2946], ["S", "2i", 0.3286, 0.705, 0.3926], ["Br", "2i", 0.0227, 0.7555, 0.0463]], "relaxed_in": "r²SCAN+rVV10", "starting_structure": "a measured one from the Crystallography Open Database"}, "values": {"filled_shells": {"C 2p": {"electrons_per_atom": 2.8, "centre_eV": -4.95, "lower_mark_eV": -9.2, "upper_mark_eV": -1.2}, "H 1s": {"electrons_per_atom": 0.7, "centre_eV": -5.56, "lower_mark_eV": -9.6, "upper_mark_eV": -3.2}, "O 2p": {"electrons_per_atom": 4.5, "centre_eV": -4.28, "lower_mark_eV": -8.4, "upper_mark_eV": -1.0}, "S 3p": {"electrons_per_atom": 2.7, "centre_eV": -5.37, "lower_mark_eV": -9.0, "upper_mark_eV": -1.2}, "Br 4p": {"electrons_per_atom": 5.0, "centre_eV": -2.59, "lower_mark_eV": -5.6, "upper_mark_eV": -1.2}}, "shares_within_0.3_eV_of_the_valence_band_top_percent": {"C 2p": 86, "O 2p": 5, "S 3p": 3, "Br 4p": 2, "H 1s": 2, "the rest": 2}, "shares_within_0.3_eV_of_the_conduction_band_bottom_percent": {"C 2p": 86, "O 2p": 5, "H 1s": 3, "S 3p": 1, "the rest": 5}, "shares_of_the_highest_filled_state_percent": {"C 2p": 82, "O 2p": 6, "S 3p": 4, "Br 4p": 3, "H 1s": 2, "the rest": 3}, "shares_of_the_lowest_empty_state_percent": {"C 2p": 85, "O 2p": 5, "H 1s": 3, "S 3p": 2, "Br 4p": 1, "the rest": 5}}, "ground_state": {"method": "r²SCAN+rVV10", "program": "our DFT code", "energy_above_hull_meV_per_atom": 201, "magnetic_order": "none"}, "notes_on_the_results": {"notes": ["The remaining notes are on the crystal's structure and ground state.", "Its volume ends 6% smaller than in the measured structure from which it began. The calculation leaves out thermal and zero-point expansion."]}, "run_times": {"this_property": ["Our DFT code, r²SCAN+rVV10 single point with density of states (72 atoms, 36 k-points, 336-point k-mesh for the density of states): 2.4 min on 16 vCPUs (AMD EPYC)."]}}